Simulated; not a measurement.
{"material": "amorphous Zn₇₃Hf₁₉In₈ oxide", "nominal_atomic_percent": {"Hf": 8.52, "In": 3.59, "O": 55.16, "Zn": 32.74}, "how_its_cells_were_made": "The learned potential PET-MAD-S 1.6 cooled 6 melts of about 99 atoms (starting temperature 3600 to 4300 K) at 83 to 240 K/ps, with its pressure corrected to DFT's, to 45% of their starting temperature, and then to 300 K in a few ps. VASP, in r²SCAN+rVV10 without spin, then relaxed each glass's atoms and volume at 0 K. Springs kept the hot anions from pairing. So fast a quench leaves more disorder than a real glass has, and the composition may really crystallise or unmix.", "cell": "Number 1 of 6. One cell's values scatter about the glass's.", "atoms_in_the_cell": {"Hf": 8, "In": 4, "O": 54, "Zn": 32}, "structure": {"method": "A learned potential's quench, last relaxed in r²SCAN+rVV10 by our DFT code.", "cubic_cell_side_angstrom": 10.669, "positions_angstrom": {"Hf": [[1.95, 9.63, 4.77], [7.15, 9.18, 4.01], [10.59, 1.6, 7.17], [4.67, 9.57, 6.51], [3.7, 8.27, 10.28], [3.77, 6.3, 6.99], [5.92, 0.89, 9.05], [8.8, 6.43, 9.42]], "In": [[0.76, 4.71, 1.89], [1.03, 8.12, 7.65], [7.4, 1.44, 6.13], [10.09, 8.37, 1.61]], "O": [[2.69, 5.16, 2.52], [2.88, 8.36, 6.56], [7.32, 10.11, 9.54], [7.84, 8.57, 5.82], [0.79, 9.61, 2.78], [9.82, 7.93, 8.56], [5.49, 1.63, 2.46], [7.76, 3.93, 3.11], [6.01, 2.68, 5.11], [9.84, 5.42, 5.2], [4.57, 5.52, 4.93], [9.08, 2.74, 5.97], [5.26, 7.63, 6.29], [3.05, 0.11, 6.19], [3.22, 2.76, 4.93], [4.02, 4.33, 7.42], [6.42, 7.33, 3.38], [1.77, 6.16, 7.31], [9.84, 5.09, 8.3], [2.76, 0.52, 3.61], [3.01, 8.17, 3.84], [9.06, 8.61, 3.42], [5.31, 9.97, 4.59], [9.77, 9.81, 0.11], [9.87, 3.93, 0.73], [8.86, 0.32, 7.18], [1.35, 1.17, 0.55], [9.85, 2.36, 8.88], [0.32, 8.45, 5.58], [8.65, 7.06, 0.68], [2.09, 9.11, 9.33], [0.34, 0.51, 5.16], [5.01, 4.49, 0.5], [7.03, 5.08, 6.25], [4.36, 1.62, 10.04], [4.72, 9.6, 8.73], [7.59, 4.8, 10.14], [0.44, 10.38, 7.97], [0.93, 3.17, 6.26], [7.07, 1.8, 10.66], [0.3, 6.67, 2.56], [9.02, 1.16, 2.11], [5.82, 0.44, 7.06], [5.63, 7.59, 0.15], [4.23, 6.72, 8.86], [7.15, 6.94, 8.49], [1.78, 4.04, 10.61], [2.53, 7.0, 0.56], [3.73, 9.67, 1.06], [7.94, 0.42, 4.35], [6.76, 2.55, 8.07], [0.34, 3.06, 3.16], [1.97, 1.85, 8.25], [6.93, 9.68, 1.94]], "Zn": [[0.75, 10.44, 10.02], [4.69, 7.32, 4.18], [9.5, 3.68, 4.24], [2.58, 2.31, 10.09], [7.09, 6.98, 6.5], [5.17, 10.48, 1.92], [9.86, 0.08, 3.53], [5.7, 3.69, 6.88], [2.5, 10.66, 8.08], [6.35, 8.51, 9.21], [8.73, 4.47, 6.78], [3.29, 5.19, 0.52], [9.48, 9.57, 6.03], [3.4, 4.34, 4.01], [9.11, 9.79, 8.79], [2.25, 7.18, 2.47], [4.52, 1.41, 4.28], [1.5, 2.02, 4.37], [10.49, 2.08, 1.36], [6.92, 7.67, 1.53], [2.82, 2.94, 6.86], [0.17, 3.88, 9.56], [8.06, 0.14, 0.7], [5.75, 5.72, 9.88], [5.41, 2.67, 0.78], [8.05, 4.46, 1.31], [6.38, 4.58, 4.43], [2.21, 10.63, 1.85], [7.37, 1.87, 3.02], [0.56, 5.03, 6.48], [10.05, 7.14, 4.36], [8.09, 2.99, 9.45]]}}, "density": {"method": "The volume that VASP's r²SCAN+rVV10 gave after the learned potential's quench.", "known_error": "It was 4% from the measured density (root mean square) in 45 oxide glasses and dense films.", "g_per_cm3": 6.62}, "thermal_conductivity": {"method": "Calculated by the harmonic theory of Allen and Feldman, in r²SCAN+rVV10 without spin, by our plane-wave PAW DFT code. That relaxed the cell's atoms again at its volume, to 0.003 eV/Å, and found its force constants by perturbation theory, at 500 eV and Γ. They were interpolated to 4×4×4 wavevectors, with the long-ranged forces of the Born charges. A mode's diffusivity sums its couplings to the others by the heat flux, and we gave that sum's delta function a Gaussian's standard deviation of 0.95 meV, which is four spacings of the lower half of the modes. The modes have Bose–Einstein statistics, and the structure is frozen at every temperature. Anharmonicity, the long free paths of sound waves, any electrons' heat and a film's interfaces are left out.", "known_error": "It usually reads low, and it failed its check on films. For about 55 bulk oxide glasses at room temperature, it gave a median 0.8 of the measured value, and 0.65 to 1.1 for eight in ten. About a quarter of those were measured as diffusivities, which we multiplied by our own heat capacities. For 19 oxide and nitride films the median was 0.8 too, but that range was 0.5 to 1.6, and it predicted the changes between one laboratory's films no better than assuming none. In–Zn and In–Ga–Zn oxides read 0.45 to 0.75, and no oxide of Hf or Zr could be checked. Other temperatures are nearly unchecked, and the cold values can be much lower still, as Si₃N₄'s was at 100 K.", "at_300_k_w_per_m_k": 0.784, "along_x_y_and_z_at_300_k_w_per_m_k": [0.86, 0.758, 0.735], "by_temperature_w_per_m_k": {"100 K": 0.449, "150 K": 0.584, "200 K": 0.677, "250 K": 0.741, "300 K": 0.784, "400 K": 0.836, "500 K": 0.865, "600 K": 0.881}}, "dielectric_response": {"method": "Perturbation theory in r²SCAN+rVV10 by our DFT code, on a shifted 2×2×2 mesh, with the ions' part from the harmonic modes at Γ. One soft mode can dominate that part in a cell.", "known_error": "These weren't themselves checked against measurements. In 356 oxide cells both constants were a median 2% above those of a method in VASP, whose static constant erred by about 25% against measured oxides. That one was 1.6 to 1.8 times too high for five of nine films with much La or Zr, and only 0.4 to 0.6 of the four highest measured constants, those of Nb₂O₅, SrTa₂O₆, LaLuO₃ and a bismuth borate.", "electronic_dielectric_constant": 4.21, "static_dielectric_constant": 14.3, "mean_born_charges_e": {"Hf": 4.78, "In": 3.21, "O": -2.2, "Zn": 2.12}}, "notes_on_the_results": {"remarks": ["1 of the 6 melts showed Bragg peaks at first, and ended amorphous only when cooled again, faster."]}, "run_times": ["r²SCAN+rVV10 relaxation, perturbation theory with a field and Allen–Feldman sums in our DFT code (98 atoms): 696 s on 16 vCPUs (AMD EPYC)."]}